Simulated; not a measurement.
{"material": "amorphous Si₄₉Y₃₀B₂₁ oxide", "nominal_atomic_percent": {"B": 7.65, "O": 63.57, "Si": 17.85, "Y": 10.93}, "how_its_cells_were_made": "The learned potential PET-MAD-S 1.6 cooled 6 melts of about 99 atoms (starting temperature 3800 to 4400 K) at 100 to 120 K/ps, with its pressure corrected to DFT's, to 45% of their starting temperature, and then to 300 K in a few ps. VASP, in r²SCAN+rVV10 without spin, then relaxed each glass's atoms and volume at 0 K. Springs kept the hot anions from pairing. So fast a quench leaves more disorder than a real glass has, and the composition may really crystallise or unmix.", "cell": "Number 4 of 6. One cell's values scatter about the glass's.", "atoms_in_the_cell": {"B": 8, "O": 66, "Si": 18, "Y": 12}, "structure": {"method": "A learned potential's quench, last relaxed in r²SCAN+rVV10 by our DFT code.", "cubic_cell_side_angstrom": 11.1, "positions_angstrom": {"B": [[5.68, 6.43, 9.44], [8.23, 3.09, 9.02], [8.04, 3.22, 1.2], [0.51, 10.19, 6.96], [1.52, 6.92, 5.11], [10.67, 6.31, 6.56], [8.56, 9.9, 2.27], [7.2, 5.4, 0.28]], "O": [[6.64, 9.92, 8.68], [1.96, 4.37, 8.41], [6.34, 7.77, 4.66], [6.5, 5.21, 3.78], [4.26, 3.16, 3.28], [7.18, 10.17, 2.39], [0.02, 10.32, 5.68], [9.42, 6.08, 3.62], [8.34, 1.95, 0.94], [0.6, 10.55, 0.23], [7.92, 9.13, 6.3], [9.43, 10.78, 1.7], [5.45, 7.46, 1.99], [7.59, 5.43, 6.19], [9.81, 8.92, 10.57], [7.85, 4.31, 8.52], [8.16, 6.9, 8.41], [5.73, 0.64, 10.16], [3.6, 7.65, 0.0], [7.2, 3.98, 0.42], [10.17, 7.54, 6.55], [2.09, 3.12, 1.78], [4.35, 1.57, 5.48], [8.47, 0.14, 9.08], [8.03, 6.19, 0.89], [3.14, 0.46, 10.94], [11.03, 1.99, 1.18], [0.85, 3.72, 10.61], [10.02, 5.25, 7.24], [8.61, 3.72, 2.4], [3.15, 5.47, 2.66], [5.69, 7.77, 9.44], [0.55, 1.26, 9.26], [8.98, 8.75, 2.9], [9.49, 2.79, 9.36], [6.18, 0.93, 7.37], [0.92, 7.68, 4.1], [5.13, 5.62, 8.51], [1.32, 8.53, 10.14], [3.11, 8.33, 2.5], [0.75, 2.34, 6.15], [5.98, 10.28, 4.87], [6.14, 5.71, 10.54], [0.61, 1.54, 3.72], [6.03, 1.26, 3.35], [4.6, 3.05, 7.7], [2.95, 7.33, 8.49], [4.12, 9.89, 9.25], [1.79, 6.0, 10.49], [1.91, 3.8, 4.29], [8.38, 0.27, 4.28], [7.17, 2.24, 9.19], [3.37, 0.72, 3.31], [3.54, 3.91, 10.54], [1.34, 10.11, 3.17], [0.56, 8.2, 1.52], [10.93, 9.85, 8.06], [6.43, 3.12, 5.72], [2.84, 6.98, 5.35], [0.79, 6.04, 5.93], [10.3, 3.6, 4.23], [4.78, 9.78, 0.8], [5.23, 8.72, 6.89], [1.88, 10.55, 7.06], [10.99, 4.61, 1.9], [4.9, 5.28, 5.69]], "Si": [[8.38, 5.57, 7.6], [4.52, 10.78, 10.64], [6.39, 4.73, 5.33], [4.29, 8.3, 1.29], [2.18, 4.51, 10.03], [1.49, 8.55, 2.8], [4.55, 1.67, 3.84], [0.14, 8.98, 0.14], [2.89, 3.96, 2.97], [6.88, 0.54, 8.86], [0.62, 3.44, 1.08], [6.88, 11.02, 3.76], [5.32, 9.01, 8.48], [6.41, 8.95, 5.73], [0.62, 2.9, 4.65], [2.46, 7.37, 10.0], [9.81, 4.68, 3.05], [5.42, 2.18, 6.64]], "Y": [[3.37, 5.63, 7.18], [7.55, 6.99, 2.81], [9.48, 1.53, 2.9], [8.87, 8.96, 8.51], [5.44, 3.66, 9.63], [9.67, 8.91, 4.96], [1.77, 10.65, 9.26], [4.52, 6.59, 3.9], [1.82, 0.68, 1.67], [0.22, 3.02, 8.19], [9.84, 0.79, 10.62], [1.94, 0.24, 5.02]]}}, "density": {"method": "The volume that VASP's r²SCAN+rVV10 gave after the learned potential's quench.", "known_error": "It was 4% from the measured density (root mean square) in 45 oxide glasses and dense films.", "g_per_cm3": 3.3}, "thermal_conductivity": {"method": "Calculated by the harmonic theory of Allen and Feldman, in r²SCAN+rVV10 without spin, by our plane-wave PAW DFT code. That relaxed the cell's atoms again at its volume, to 0.003 eV/Å, and found its force constants by perturbation theory, at 500 eV and Γ. They were interpolated to 4×4×4 wavevectors, with the long-ranged forces of the Born charges. A mode's diffusivity sums its couplings to the others by the heat flux, and we gave that sum's delta function a Gaussian's standard deviation of 1.4 meV, which is four spacings of the lower half of the modes. The modes have Bose–Einstein statistics, and the structure is frozen at every temperature. Anharmonicity, the long free paths of sound waves, any electrons' heat and a film's interfaces are left out.", "known_error": "It usually reads low, and it failed its check on films. For about 55 bulk oxide glasses at room temperature, it gave a median 0.8 of the measured value, and 0.65 to 1.1 for eight in ten. About a quarter of those were measured as diffusivities, which we multiplied by our own heat capacities. For 19 oxide and nitride films the median was 0.8 too, but that range was 0.5 to 1.6, and it predicted the changes between one laboratory's films no better than assuming none. In–Zn and In–Ga–Zn oxides read 0.45 to 0.75, and no oxide of Hf or Zr could be checked. Other temperatures are nearly unchecked, and the cold values can be much lower still, as Si₃N₄'s was at 100 K.", "at_300_k_w_per_m_k": 0.69, "along_x_y_and_z_at_300_k_w_per_m_k": [0.681, 0.705, 0.683], "by_temperature_w_per_m_k": {"100 K": 0.372, "150 K": 0.496, "200 K": 0.582, "250 K": 0.644, "300 K": 0.69, "400 K": 0.752, "500 K": 0.791, "600 K": 0.816}}, "dielectric_response": {"method": "Perturbation theory in r²SCAN+rVV10 by our DFT code, on a shifted 2×2×2 mesh, with the ions' part from the harmonic modes at Γ. One soft mode can dominate that part in a cell.", "known_error": "These weren't themselves checked against measurements. In 356 oxide cells both constants were a median 2% above those of a method in VASP, whose static constant erred by about 25% against measured oxides. That one was 1.6 to 1.8 times too high for five of nine films with much La or Zr, and only 0.4 to 0.6 of the four highest measured constants, those of Nb₂O₅, SrTa₂O₆, LaLuO₃ and a bismuth borate.", "electronic_dielectric_constant": 2.74, "static_dielectric_constant": 7.4, "mean_born_charges_e": {"B": 2.22, "O": -1.81, "Si": 3.26, "Y": 3.6}}, "run_times": ["r²SCAN+rVV10 relaxation, perturbation theory with a field and Allen–Feldman sums in our DFT code (104 atoms): 541 s on 16 vCPUs (AMD EPYC)."]}